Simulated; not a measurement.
{"formula": "Ba3La2UN6", "space_group": "C2/m", "property": "band gap", "method": {"name": "HSE06, without phonons or spin–orbit coupling, but for the values that name the coupling", "program": "dft", "known_error": "In our three tests on gaps that end in an empty f level, HSE06 without spin–orbit coupling lay 0 to 1.1 eV above the measured optical gap."}, "notes": ["The change that spin–orbit coupling makes to the gap is from HSE06 made self-consistent with it.", "Coordinates of k are in the reciprocal axes of the conventional cell.", "The remaining notes are on the crystal's structure and ground state.", "In our tests against measurement, r²SCAN bound U₂N₃ too strongly, by 0.12 to 0.15 eV per atom, though it had UN's formation energy right."], "values": {"band_gap_eV": 1.13, "gap_type": "direct", "valence_top_at": "zone-boundary point k = (0.5, 0.5, −0.5)", "conduction_bottom_at": "zone-boundary point k = (0.5, 0.5, −0.5)", "least_direct_gap_eV": 1.13, "band_gap_with_spin_orbit_eV": 1.0, "least_direct_gap_with_spin_orbit_eV": 1.0}, "structure": {"cell": {"a": 6.473, "b": 11.2, "c": 6.706, "beta": 108.18}, "sites": [["Ba", "2a", 0, 0, 0], ["Ba", "4g", 0, 0.3345, 0], ["La", "4h", 0, 0.1662, 0.5], ["U", "2d", 0, 0.5, 0.5], ["N", "4i", 0.2709, 0, 0.7067], ["N", "8j", 0.2075, 0.3569, 0.6893]], "relaxed_in": "r²SCAN", "starting_structure": "a calculated one from the Alexandria database"}, "ground_state": {"method": "r²SCAN", "program": "dft", "energy_above_hull_meV_per_atom": 0, "band_gap_eV": 0.44, "band_gap_with_spin_orbit_eV": 0.32, "magnetic_order": "none"}, "notes_on_the_results": {"notes": ["The coupling changes the ground state's gap by at most a third, and on average narrows its direct gaps by under a third of the least one, so the bands are taken not to be inverted by it."]}, "run_times": {"this_property": ["HSE06 single point with band energies, 4 runs (12 atoms): from 47 s (3×3×3 k-mesh, bands at 1 k-point) to 5.5 min (84 k-points, bands at 5 k-points) on 16 vCPUs, summing to 11 min.", "HSE06+SOC single point with band energies (12 atoms, 45 k-points, bands at 1 k-point): 13 min on 16 vCPUs (Intel Xeon).", "Together these used 6.3 vCPU-hours."]}}